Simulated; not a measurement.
{"formula": "Y5ScN6", "space_group": "C2/m", "property": "point defect", "of": {"defect": "Mg on Y's site", "site": ["Y", "4g", 0, 0.335, 0]}, "method": {"name": "r²SCAN supercell at one k-point, searched from several starting structures in PBEsol, corrected for its size, and set against HSE06's band edges", "program": "VASP 6.6.1, with our DFT code for the band edges and the permittivity, and pydefect 0.10.1 for the correction", "known_error": "Twenty-four acceptors' levels were 0.26 eV from measured ones on average, and mostly too deep; formation energies were 0.5 eV off for Schottky and Frenkel pairs, nearly all in halides, and a like calculation of neutral oxygen vacancies was 0.8 eV off."}, "notes": ["Charges from +1 to −1 were calculated, in a supercell of 60 atoms whose images lie 9.7 Å apart. There, at one mean-value k-point, away from Γ, VASP relaxed twelve defect structures with PBEsol, and then, with r²SCAN, the best at each charge that the defect held. A relaxation stops, often at its first step in the second functional, once it is predicted to gain under 4 meV more in the first or 8 meV in the second, and that gain is counted. One that runs out of steps may have up to 50 meV left. The size correction (after Kumagai and Oba) uses a static permittivity of 94 to 135 by axis. Of three sites it is on the one that is lowest at a charge of −1, by 0.05 and 0.09 eV in PBEsol. Its other charges were started only there, and on another site its levels may differ.", "N₂ is taken as no richer than at 1000 K and 1 bar, and all else is at 0 K.", "Only the nearest neighbours are listed, so longer bonds may be left out."], "caution": "Some of these results are doubtful; see the notes after them.", "values": {"host_band_gap_eV": 1.07, "stable_charges": [0, -1], "transition_levels": [{"charges": "0/-1", "above_valence_band_eV": 0.0, "below_conduction_band_eV": 1.07, "kind": "shallow acceptor"}], "formation_energy_with_fermi_level_at_valence_band_top_eV": {"0": 1.76, "-1": 1.76}, "formation_energy_with_fermi_level_in_mid_gap_eV": 1.23, "growth_for_these_energies": {"favours_the_defect": "most", "chemical_potentials_from_elements_at_0_K_eV": {"Mg": -0.85, "Y": -2.89}, "in_equilibrium_with": ["the phases into which the crystal would decompose, in its place", "N₂ gas at 1000 K and 1 bar", "solid YN from the Materials Project", "solid Mg₃N₂ from the Materials Project"]}}, "structure": {"cell": {"a": 5.923, "b": 10.26, "c": 5.92, "beta": 109.47}, "sites": [["Y", "2a", 0, 0, 0], ["Y", "4g", 0, 0.335, 0], ["Y", "4h", 0, 0.1669, 0.5], ["Sc", "2d", 0, 0.5, 0.5], ["N", "4i", 0.2568, 0, 0.7452], ["N", "8j", 0.2443, 0.3375, 0.7455]], "relaxed_in": "r²SCAN", "starting_structure": "a calculated one from the Alexandria database"}, "ground_state": {"method": "r²SCAN", "program": "our DFT code", "energy_above_hull_meV_per_atom": 35, "magnetic_order": "none"}, "notes_on_the_results": {"notes": ["Aligned by the mean electrostatic potential, HSE06's valence-band top lies 0.47 eV below r²SCAN's, and its conduction-band bottom 0.05 eV above r²SCAN's, whose gap is 0.55 eV with the supercell's settings. Unless it is said below, a deep level stays put while those edges move, so its depth changes by that edge's shift.", "The level (0/−1) is shallow: no deeper state of its hole was found by a search that began in PBEsol, and a hydrogen-like model with a calculated band mass of 0.53 free-electron masses binds it by under 0.01 eV.", "At a charge of −1, it has 6 N at 2.30 to 2.70 Å, where Y had 6 N at 2.40 to 2.49 Å.", "These energies put the crystal 35 meV per atom above its competing phases of other formulas, so it is taken as level with them, which narrows the chemical potentials' range or fixes them.", "With the Fermi level at the valence-band top, the formation energy is 4.01 eV at a charge of +1. By these runs that charge is never stable, and in a larger cell the defect may not keep it.", "The remaining notes are on the crystal's structure and ground state.", "At its size, the gap in r²SCAN is typically 20 to 40% too narrow, by our tests, and can be under half the real one."]}, "run_times": {"this_property": ["Our DFT code, r²SCAN single point (12 atoms, 4×4×4 k-mesh): 7 s on 4 vCPUs (AMD EPYC).", "Our DFT code, HSE06 single point with band energies (12 atoms, 100 k-points, bands at 5 k-points): 63 s on 16 vCPUs (AMD EPYC).", "Our DFT code, r²SCAN single point with band energies (12 atoms, 5×5×5 k-mesh, bands at 4 k-points): 13 s on 4 vCPUs (AMD EPYC).", "Our DFT code, r²SCAN DFPT Γ-point phonons, permittivity and Born charges with their ground state (12 atoms, 135 k-points, 525-point k-mesh for the density and further k-points of its own for the field's response): 1.7 min on 16 vCPUs (AMD EPYC).", "pydefect, finite-size charge corrections, 12 runs: 2 to 3 s each on 4 vCPUs (Intel Xeon), summing to 25 s.", "Its runs, timed or not, include those on the perfect crystal, and any on an element, but not those behind its hull of competing phases."]}}